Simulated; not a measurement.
{"formula": "VCoIr", "space_group": "P6_3/mmc", "property": "altermagnetism and spin splitting", "method": {"name": "r²SCAN", "program": "dft", "known_error": "Its classing of a given order agreed with a second analysis for all 137 antiferromagnets in our tests, so it is as sure as the calculated order and structure."}, "notes": ["In the calculated order, spins are opposed in all of the Co–V pairs at 2.35 Å and in none at 2.62 Å. The real crystal's pattern can be another.", "The values leave out spin–orbit coupling.", "The remaining notes are on the crystal's structure and ground state.", "r²SCAN puts the magnetic metals Cr, Fe and Co too low in energy beside many of their compounds, so one that has been made can seem unstable, most of all where that element is among its competing phases.", "r²SCAN can give a metal moments that are too large, or that the real one lacks, and can choose the wrong order."], "structure": {"cell": {"a": 4.064, "c": 5.248}, "sites": [["V", "2c", "1/3", "2/3", 0.25], ["Co", "2d", "1/3", "2/3", 0.75], ["Ir", "2a", 0, 0, 0]], "relaxed_in": "r²SCAN", "starting_structure": "a calculated one from the Alexandria database"}, "values": {"is_altermagnet": false, "largest_spin_moment_within_a_sphere_μB": 1.27}, "ground_state": {"method": "r²SCAN", "program": "dft", "energy_above_hull_meV_per_atom": 47, "magnetic_order": "antiferromagnetic"}, "notes_on_the_results": {"notes": ["It isn't an altermagnet, since an inversion takes one spin's atoms to the other's, which makes the two spins' bands the same at every k-point. None of the orders that were searched is one."]}}